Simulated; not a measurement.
{"material": "W2OsB2", "space_group": "Pnnm (58)", "method": "Plane-wave PAW DFT in our DFT code, on a perfect, fully ordered crystal, which may really be disordered, or stable only at another pressure or temperature. The main method, r²SCAN, relaxed it at 0 K within its space group, and searched its primitive cell for a lower electronic or magnetic state. Its Fermi surface is in r²SCAN, PBEsol, LAK (the meta-GGA of Lebeda, Aschebrock and Kümmel), HSE06 and r²SCAN with spin–orbit coupling, all from that structure and any moments, with no further search. Spin–orbit coupling is left out unless it's named. The interpolated bands were cut into sheets at a row of energies, for a thermal mean at 295 K, and Chambers's formula was summed over the electrons' semiclassical orbits on them, without magnetic breakdown. Except in any section on phonons, the scattering isn't calculated. Every state is assumed to have either the same mean free path λ or the same relaxation time, whose size then cancels from the weak-field Hall coefficient. In r²SCAN, PBEsol, LAK, HSE06 and r²SCAN with spin–orbit coupling the sheets are the program's coarser ones, since the run with the usual ones failed. The Hall tensors for assumed scattering in r²SCAN, PBEsol, LAK, HSE06 and r²SCAN with spin–orbit coupling, at 295 K, and any bands' parts of them, come instead from further runs, in which our own code summed the weak-field limit of Chambers's formula over the sheets' triangles, with no orbits. Those sheets were cut at the usual accuracy. In LAK and HSE06 that sum took a denser row of energies, since its terms change sharply with energy.", "definitions": "The Hall tensor R is that of E = (R B) × J, and is negative for electrons. Its mean is a third of its trace. The Hall density is 1/|eR|, from that mean, and counts the carriers only for a single round pocket. ρλ is the resistivity times an equal path, and its mean is that of the mean conductivity. The Hall mobility is the size of the mean R over the mean resistivity, so in an anisotropic metal it mixes directions. It's left out where the anisotropy is extreme, or puts it above the mobility for every choice of axes. The ballistic conductance is per area of the named plane. x lies along a, y in the plane of a and b, and z at right angles to both.", "tests": "Our tests, as shares of a Hall tensor's largest component (or of 0.5e-10 m³/C, if that is more), for assumed scattering: in the main method, finer meshes and sheets moved about 4,000 metals' tensors at 0 K by a median 0.3%, about one in 100 by over 10%, and the worst by 56%. Our own sum over the triangles stands in for the orbits where the usual sheets failed, where ρλ differs over tenfold between directions, or where the tensors at 0 and 295 K lie very far apart. In PBEsol, VASP with BoltzTraP2 repeated 131 cells of up to 8 atoms within a median 2.5% for equal paths and 5% for equal times, though a tenth were over about 20% off, and the worst 73%. The finer settings moved the mean transverse magnetoresistance at 100 T nm by a median 0.3% of itself and up to 20%, where it's over 0.001%. HSE06's k-mesh is twice as coarse as the others', and neither it nor the phonons' meshes were tested.", "lab_check": "Our Hall coefficients missed their lab check, which was fixed beforehand for equal paths. In 15 nonmagnetic compounds at room temperature, two of them silicides and none an aluminide, the main method's differed from the measured ones by a median 59%, with one sign wrong, and 5 of 14 elements' signs were wrong too. For equal times the compounds' differed by 57%, with no sign wrong. With the phonons' own scattering they differed by 39%, with no sign wrong, in the 14 that gave a value. Most of the measurements are of films or were read off figures, and three doubtful ones were left out. Other studies of three of our worst misses, which we looked for only afterwards, differ from those used by up to tenfold and lie nearer to ours, so these figures may overstate our errors up to twofold.", "doubts": ["Some of these results are doubtful; see the notes after them."], "with_the_phonons'_scattering": "Its phonons weren't calculated, so its stability is unchecked too.", "Hall_coefficient_at_295_K_for_assumed_scattering_1e-10_m3_C": {"r²SCAN": {"equal_mean_free_paths": {"field along a": 0.43, "field along b": 1.04, "field along c": 0.023, "mean": 0.498}, "equal_relaxation_times": {"field along a": -0.689, "field along b": -0.754, "field along c": -0.542, "mean": -0.661}}, "PBEsol": {"equal_mean_free_paths": {"field along a": 0.559, "field along b": 1.18, "field along c": 0.192, "mean": 0.645}, "equal_relaxation_times": {"field along a": -0.454, "field along b": -0.529, "field along c": -0.197, "mean": -0.393}}, "LAK": {"equal_mean_free_paths": {"field along a": -0.357, "field along b": 0.364, "field along c": 0.273, "mean": 0.093}, "equal_relaxation_times": {"field along a": -1.05, "field along b": -1.51, "field along c": -0.818, "mean": -1.13}}, "HSE06": {"equal_mean_free_paths": {"field along a": -0.105, "field along b": 0.425, "field along c": 0.435, "mean": 0.251}, "equal_relaxation_times": {"field along a": -0.967, "field along b": -1.64, "field along c": -1.56, "mean": -1.39}}, "r²SCAN with spin–orbit coupling": {"equal_mean_free_paths": {"field along a": -0.406, "field along b": 0.955, "field along c": 0.84, "mean": 0.463}, "equal_relaxation_times": {"field along a": -1.69, "field along b": -1.83, "field along c": 1.38, "mean": -0.716}}}, "its_mean_for_equal_paths": {"sign": "All 5 methods with a value have it positive, though they share that assumption.", "range_across_methods_1e-10_m3_C": 0.552, "as_percent_of_their_mean_size": 140.0, "equal_times_give_the_opposite_sign_in": ["r²SCAN", "PBEsol", "LAK", "HSE06", "r²SCAN with spin–orbit coupling"]}, "by_band_in_r²SCAN_for_equal_paths": {"about": "The bands near the Fermi level, upwards in energy, but for those with next to no part. Two that a screw axis sticks together on a face of the zone count as one.", "bands": [{"percent_of_the_conductivity": 18.8, "part_of_the_mean_Hall_coefficient_1e-10_m3_C": 1.1}, {"percent_of_the_conductivity": 26.6, "part_of_the_mean_Hall_coefficient_1e-10_m3_C": 0.147}, {"percent_of_the_conductivity": 42.4, "part_of_the_mean_Hall_coefficient_1e-10_m3_C": 2.12}, {"percent_of_the_conductivity": 12.1, "part_of_the_mean_Hall_coefficient_1e-10_m3_C": -2.87}]}, "magnetoresistance": {"about": "The rise of the resistivity in a field, in % and to no finer than 0.001, for equal paths. It depends only on the field times the path. A mean is over fields and currents along x, y and z. These values have no lab check.", "transverse_mean": {"r²SCAN": {"100 T nm": 4.0, "1000 T nm": 74.0}, "PBEsol": {"100 T nm": 3.8, "1000 T nm": 73.0}, "LAK": {"100 T nm": 4.1, "1000 T nm": 75.0}, "HSE06": {"100 T nm": 3.8, "1000 T nm": 74.0}, "r²SCAN with spin–orbit coupling": {"100 T nm": 4.1, "1000 T nm": 95.0}}, "longitudinal_mean": {"r²SCAN": {"100 T nm": 2.3, "1000 T nm": 31.0}, "PBEsol": {"100 T nm": 2.2, "1000 T nm": 31.0}, "LAK": {"100 T nm": 2.3, "1000 T nm": 31.0}, "HSE06": {"100 T nm": 2.3, "1000 T nm": 30.0}, "r²SCAN with spin–orbit coupling": {"100 T nm": 1.4, "1000 T nm": 22.0}}, "in_r²SCAN_at_100_T_nm": {"field along x": {"current along x": 3.3, "current along y": 7.6, "current along z": 2.4}, "field along y": {"current along x": 5.0, "current along y": 2.8, "current along z": 2.2}, "field along z": {"current along x": 2.9, "current along y": 3.6, "current along z": 0.71}}}, "Fermi_surface": {"r²SCAN": {"rho_lambda_1e-16_ohm_m2": {"along a": 20.0, "along b": 14.6, "along c": 10.6, "mean": 14.1}, "mean_speed_1e5_m_s": 3.85, "ballistic_conductance_1e15_S_m2": {"(001)": 0.649, "(100)": 0.434, "(010)": 0.518, "(110)": 0.471, "(101)": 0.614, "(011)": 0.639, "(111)": 0.608}}, "PBEsol": {"rho_lambda_1e-16_ohm_m2": {"along a": 20.6, "along b": 14.5, "along c": 10.4, "mean": 14.0}, "mean_speed_1e5_m_s": 3.72, "ballistic_conductance_1e15_S_m2": {"(001)": 0.658, "(100)": 0.426, "(010)": 0.519, "(110)": 0.47, "(101)": 0.621, "(011)": 0.648, "(111)": 0.615}}, "LAK": {"rho_lambda_1e-16_ohm_m2": {"along a": 19.4, "along b": 14.7, "along c": 10.8, "mean": 14.1}, "mean_speed_1e5_m_s": 3.94, "ballistic_conductance_1e15_S_m2": {"(001)": 0.64, "(100)": 0.441, "(010)": 0.514, "(110)": 0.473, "(101)": 0.606, "(011)": 0.63, "(111)": 0.6}}, "HSE06": {"rho_lambda_1e-16_ohm_m2": {"along a": 21.3, "along b": 16.0, "along c": 11.0, "mean": 15.0}, "mean_speed_1e5_m_s": 4.48, "ballistic_conductance_1e15_S_m2": {"(001)": 0.62, "(100)": 0.407, "(010)": 0.476, "(110)": 0.44, "(101)": 0.586, "(011)": 0.609, "(111)": 0.578}}, "r²SCAN with spin–orbit coupling": {"rho_lambda_1e-16_ohm_m2": {"along a": 26.0, "along b": 19.4, "along c": 11.3, "mean": 16.8}, "mean_speed_1e5_m_s": 3.47, "ballistic_conductance_1e15_S_m2": {"(001)": 0.582, "(100)": 0.338, "(010)": 0.404, "(110)": 0.375, "(101)": 0.548, "(011)": 0.566, "(111)": 0.537}}}, "at_0_K": {"Hall_coefficient_1e-10_m3_C": {"r²SCAN": {"equal_mean_free_paths": {"field along a": 1.71, "field along b": 0.868, "field along c": -0.257, "mean": 0.774}, "equal_relaxation_times": {"field along a": -0.627, "field along b": -1.25, "field along c": -0.484, "mean": -0.786}}}, "largest_change_of_a_component_with_finer_meshes_and_sheets_in_r²SCAN": {"equal_mean_free_paths": {"1e-10_m3_C": 0.009, "percent_of_the_largest_component": 0.5}, "equal_relaxation_times": {"1e-10_m3_C": 0.016, "percent_of_the_largest_component": 1.2}}}, "copper_calculated_likewise": {"Hall_coefficient_at_295_K_1e-10_m3_C": {"with_the_phonons'_scattering": {"r²SCAN": -0.399, "PBEsol": -0.389, "RPBE": -0.477}, "equal_mean_free_paths": {"r²SCAN": -0.357, "PBEsol": -0.358, "LAK": -0.35, "HSE06": -0.375}, "equal_relaxation_times": {"r²SCAN": -0.452, "PBEsol": -0.453, "LAK": -0.444, "HSE06": -0.472}}, "transverse_magnetoresistance_at_100_T_nm_percent": {"r²SCAN": 0.027, "PBEsol": 0.027, "LAK": 0.027, "HSE06": 0.028}}, "structure_in_r²SCAN": {"conventional_cell": {"lengths_A": [7.5459, 9.6363, 3.0693], "angles_deg": [90.0, 90.0, 90.0]}, "primitive_vectors_A": [[7.5459, 0.0, 0.0], [0.0, 9.6363, 0.0], [0.0, 0.0, 3.0693]], "fractional_sites": [["W", 0.0733, 0.1395, 0.0], ["W", 0.9267, 0.8605, 0.0], ["W", 0.4267, 0.6395, 0.5], ["W", 0.5733, 0.3605, 0.5], ["W", 0.3086, 0.8684, 0.0], ["W", 0.6914, 0.1316, 0.0], ["W", 0.1914, 0.3684, 0.5], ["W", 0.8086, 0.6316, 0.5], ["Os", 0.1189, 0.6065, 0.0], ["Os", 0.8811, 0.3935, 0.0], ["Os", 0.3811, 0.1065, 0.5], ["Os", 0.6189, 0.8935, 0.5], ["B", 0.3763, 0.2676, 0.0], ["B", 0.6237, 0.7324, 0.0], ["B", 0.1237, 0.7676, 0.5], ["B", 0.8763, 0.2324, 0.5], ["B", 0.3844, 0.4605, 0.0], ["B", 0.6156, 0.5395, 0.0], ["B", 0.1156, 0.9605, 0.5], ["B", 0.8844, 0.0395, 0.5]]}, "notes_on_the_results": {"doubts": ["In HSE06 the program warned of a possible lower state, with a gap or unpaired spins, though true metals can get that warning too. None was searched for.", "The mean Hall coefficient's sign depends on the scattering: r²SCAN's for equal paths is the opposite of that for equal times, and so may be wrong.", "In r²SCAN its bands' parts of the mean Hall coefficient for equal paths nearly cancel, so unequal scattering could change even its sign.", "In r²SCAN, PBEsol and r²SCAN with spin–orbit coupling the Hall tensor's terms change sharply with energy, which our row of energies may not resolve, so at 295 K it may be 10% off or more."]}, "run_times": ["r²SCAN relaxation of the crystal, with a search for lower electronic states, in our DFT code (20 atoms): 251 s on 32 vCPUs (AMD EPYC).", "r²SCAN Fermi sheets at 295 K, with their orbits in a magnetic field, in our DFT code, in which at least one calculation stopped for want of memory: 327 s on 16 vCPUs (AMD EPYC 9755).", "r²SCAN Fermi sheets at 295 K, with their orbits in a magnetic field, in our DFT code (20 atoms): 114 s on 16 vCPUs (Intel Xeon).", "r²SCAN Fermi sheets at 0 K, with their orbits in a magnetic field, in our DFT code, 2 runs (20 atoms): 66 to 188 s each on 16 vCPUs (AMD EPYC, Intel Xeon).", "PBEsol Fermi sheets at 295 K, with their orbits in a magnetic field, in our DFT code, in which at least one calculation stopped for want of memory: 697 s on 16 vCPUs (Intel Xeon).", "PBEsol Fermi sheets at 295 K, with their orbits in a magnetic field, in our DFT code (20 atoms): 66 s on 16 vCPUs (AMD EPYC).", "LAK Fermi sheets at 295 K, with their orbits in a magnetic field, in our DFT code, in which at least one calculation stopped for want of memory: 394 s on 16 vCPUs (AMD EPYC 9755).", "LAK Fermi sheets at 295 K, with their orbits in a magnetic field, in our DFT code (20 atoms): 153 s on 16 vCPUs (Intel Xeon).", "HSE06 Fermi sheets at 295 K, with their orbits in a magnetic field, in our DFT code, in which at least one calculation stopped for want of memory: 230 s on 16 vCPUs (AMD EPYC).", "HSE06 Fermi sheets at 295 K, with their orbits in a magnetic field, in our DFT code (20 atoms): 331 s on 16 vCPUs (Intel Xeon).", "r²SCAN with spin–orbit coupling Fermi sheets at 295 K, with their orbits in a magnetic field, in our DFT code, in which at least one calculation stopped for want of memory: 1,610 s on 16 vCPUs (AMD EPYC 9755).", "r²SCAN with spin–orbit coupling Fermi sheets at 295 K, with their orbits in a magnetic field, in our DFT code (20 atoms): 205 s on 16 vCPUs (Intel Xeon).", "r²SCAN Fermi sheets at 295 K, for the sum over their triangles, in our DFT code (20 atoms): 1,696 s on 16 vCPUs (Intel Xeon).", "PBEsol Fermi sheets at 295 K, for the sum over their triangles, in our DFT code (20 atoms): 528 s on 16 vCPUs (AMD EPYC).", "LAK Fermi sheets at 295 K, for the sum over their triangles, in our DFT code, 2 runs (20 atoms): 1,356 to 2,049 s each on 16 vCPUs (AMD EPYC, Intel Xeon).", "HSE06 Fermi sheets at 295 K, for the sum over their triangles, in our DFT code, 2 runs (20 atoms): 1,198 to 3,329 s each on 16 vCPUs (Intel Xeon).", "r²SCAN with spin–orbit coupling Fermi sheets at 295 K, for the sum over their triangles, in our DFT code, in which at least one calculation stopped for want of memory: 617 s on 16 vCPUs (Intel Xeon).", "r²SCAN with spin–orbit coupling Fermi sheets at 295 K, for the sum over their triangles, in our DFT code (20 atoms): 1,196 s on 32 vCPUs (AMD EPYC)."]}